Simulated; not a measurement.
{"formula": "Sc5Mg4Ti", "space_group": "P4/mmm", "property": "optical response and colour of a metal", "method": {"name": "r²SCAN", "program": "dft", "known_error": "In our tests on 21 metals, its reflectance near 633 nm missed the measured one by 4 percentage points in the median, but by 19 to 28 in copper, TiN and AuAl₂, and in an earlier test by 38 in VN."}, "notes": ["The spectrum is that of independent particles, without local fields or spin–orbit coupling. The free electrons' damping isn't calculated, but taken as 0.1 eV. The transitions between bands are smeared by 0.1 eV, and their lifetimes, which would smooth peaks and dips, are left out.", "A reflectance is a flat surface's at normal incidence, and the colour is that of its mirror reflection in daylight. They and ε are means over polarisations. The film is free-standing and has that mean ε, and the sunlight is AM1.5G. The sphere is far smaller than the wavelength, and a value for a range is a mean over photon energy.", "The lowest plasmon is taken as the first energy at which ε₁ rises through zero with an ε₂ under 2, or under 5 if that zero is sharp. The strongest peak of energy loss can lie far higher."], "values": {"unscreened_plasma_energy_of_free_electrons_eV": 3.1, "least_unscreened_plasma_energy_over_polarisations_eV": 1.45, "polarisation_of_plasmon_and_onset": "across c", "lowest_plasmon_eV": 4.33, "interband_onset_eV": null, "width_of_clear_window_above_plasmon_eV": 0.0, "reflectance_percent": {"450 nm": 53, "550 nm": 54, "633 nm": 58, "650 nm": 58}, "permittivity_at_633_nm": {"ε1": -5.7, "ε2": 15}, "interband_ε2": {"0.5 eV": 62, "0.75 eV": 44, "1 eV": 36, "1.25 eV": 26, "1.5 eV": 19, "2 eV": 14, "3 eV": 9.7, "5 eV": 6.1}, "plasmonic_quality_−ε1/ε2_at_633_nm": 0.38, "colour_CIELAB": {"L*": 79, "a*": 2, "b*": 2, "C*": 3}, "sunlight_absorbed_by_an_opaque_piece_percent": 40, "daylight_through_a_10_nm_film_percent": 32, "width_of_hyperbolic_range_eV": 0.0, "absorption_of_a_small_sphere_in_water_um2_per_um3": {"400 to 700 nm": 22, "700 to 1350 nm": 6.3}, "mean_interband_ε2_from_800_to_2500_nm": 35}, "structure": {"cell": {"a": 3.223, "c": 22.011}, "sites": [["Sc", "1a", 0, 0, 0], ["Sc", "2g", 0, 0, 0.204], ["Sc", "2g", 0, 0, 0.4102], ["Mg", "2h", 0.5, 0.5, 0.102], ["Mg", "2h", 0.5, 0.5, 0.3053], ["Ti", "1d", 0.5, 0.5, 0.5]], "relaxed_in": "r²SCAN", "starting_structure": "a calculated one from the Alexandria database"}, "ground_state": {"method": "r²SCAN", "program": "dft", "energy_above_hull_meV_per_atom": 38, "magnetic_order": "none"}, "notes_on_the_results": {"notes": ["The free electrons' plasma energy is 3.10 eV (3.7 across c and 1.5 along c). The plasmon is given for light polarised across c, where the crystal conducts best. With the transitions between bands, the lowest plasmon lies at 4.33 eV, where that polarisation's ε₁ rises through zero and ε₂, with the free electrons' part, is 4.3. With such a loss a zero counts only if its width is under a fifth of its energy, and this one's width is 0.77 eV. By axis, the lowest plasmons are: 4.33 eV across c and none under 8 eV (a zero at 0.51 eV is too damped) along c.", "Up to 8 eV, the mean ε₂ of the transitions between bands has a local peak of 8.0 at 5.4 eV. For light polarised across c, the ε₂ of the transitions between bands is already over 1 at 0.3 eV, the lowest energy that is looked at, so no onset is given. It is over 1 at the plasmon, so no clear window, in which it would stay under 1, opens there.", "At 633 nm, depending on the polarisation, it reflects 55% across c and 63% along c, a contrast of 8 points.", "Between 0.5 and 5 eV, a small sphere of it in water absorbs with its most prominent peak at 4.15 eV, where its cross-section for each volume is 81 μm² per μm³ and ε is −1.6 + 4.5i for the polarisation that absorbs most. The sphere's plasmon needs ε₁ near −3.5 and a small ε₂.", "From 0.52 eV to 0.82 eV, ε₁ is negative for one polarisation and positive for another, and that is the widest of several such stretches. But to count as hyperbolic it has to be larger in size than ε₂ in both, and no such range is 0.05 eV wide. Within that stretch it comes nearest at 0.72 eV, where ε is −23 + 40i across c and 3.7 + 62i along c."]}, "run_times": {"this_property": ["r²SCAN single point with independent-particle optics (10 atoms, 256 k-points, 64-point k-mesh for the optics, 151 bands, k·p interpolation between the k-points): 84 s on 4 vCPUs (AMD EPYC)."]}}